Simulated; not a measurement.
{"formula": "C14H21N3OS", "space_group": "P-1", "property": "refractive index and optical absorption", "method": {"name": "r²SCAN+rVV10 by independent particles, moved to HSE06's gap, without excitons, local fields, phonons or spin–orbit coupling", "program": "dft", "known_error": "In our tests on three crystals of molecules or rare-gas atoms the refractive index was 6 to 9% too high, partly because their relaxed cells are denser than the measured ones."}, "notes": ["Local fields, which are strong in a molecule or a molecular ion, would lower the index most along its bonds, and can halve the birefringence, though they hardly changed a carbonate's.", "The onsets rest on HSE06's gap, which is too narrow in such crystals, and leave out excitons, which lower a real edge and so take back much of that error, or reverse it. In our two tests, that gap lay 0.3 and 0.4 eV above the measured edge of absorption.", "Coordinates of k are in the reciprocal axes of the conventional cell.", "The remaining notes are on the crystal's structure and ground state.", "In a crystal of molecules, the gap in r²SCAN+rVV10 was typically 35 to 45% narrower than by G₀W₀ in our tests."], "structure": {"cell": {"a": 5.495, "b": 10.546, "c": 12.741, "alpha": 97.91, "beta": 98.06, "gamma": 95.67}, "sites": [["C", "2i", 0.0272, 0.1848, 0.4829], ["C", "2i", 0.0869, 0.7837, 0.9602], ["C", "2i", 0.1705, 0.0174, 0.7619], ["C", "2i", 0.1859, 0.1493, 0.7966], ["C", "2i", 0.2374, 0.7853, 0.5464], ["C", "2i", 0.2555, 0.6427, 0.5125], ["C", "2i", 0.3312, 0.8239, 0.6673], ["C", "2i", 0.3458, 0.9661, 0.7047], ["C", "2i", 0.3521, 0.6045, 0.1027], ["C", "2i", 0.3766, 0.2338, 0.7744], ["C", "2i", 0.4014, 0.4663, 0.7379], ["C", "2i", 0.4049, 0.376, 0.8214], ["C", "2i", 0.4501, 0.8167, 0.285], ["C", "2i", 0.4662, 0.9484, 0.3193], ["H", "2i", 0.0446, 0.0834, 0.4575], ["H", "2i", 0.0211, 0.9533, 0.7807], ["H", "2i", 0.0339, 0.5887, 0.9072], ["H", "2i", 0.0897, 0.2067, 0.5695], ["H", "2i", 0.048, 0.1872, 0.8412], ["H", "2i", 0.1538, 0.2426, 0.4438], ["H", "2i", 0.1431, 0.5841, 0.5564], ["H", "2i", 0.2002, 0.9685, 0.0362], ["H", "2i", 0.187, 0.6129, 0.4269], ["H", "2i", 0.2085, 0.7712, 0.7118], ["H", "2i", 0.2228, 0.448, 0.6856], ["H", "2i", 0.2544, 0.3904, 0.8679], ["H", "2i", 0.2981, 0.7529, 0.302], ["H", "2i", 0.3275, 0.986, 0.3638], ["H", "2i", 0.3589, 0.8419, 0.5041], ["H", "2i", 0.4188, 0.8615, 0.0513], ["H", "2i", 0.43, 0.5671, 0.7756], ["H", "2i", 0.446, 0.6203, 0.5282], ["H", "2i", 0.4537, 0.5489, 0.3111], ["H", "2i", 0.4632, 0.3292, 0.0163], ["H", "2i", 0.485, 0.2072, 0.3147], ["O", "2i", 0.1514, 0.5714, 0.1286], ["N", "2i", 0.1628, 0.6652, 0.9404], ["N", "2i", 0.2466, 0.8774, 0.0201], ["N", "2i", 0.3707, 0.6371, 0.0037], ["S", "2i", 0.2018, 0.1936, 0.0949]], "relaxed_in": "r²SCAN+rVV10", "starting_structure": "a measured one from the Crystallography Open Database"}, "values": {"refractive_index_at_long_wavelengths": 1.71, "electronic_permittivity": 2.92, "refractive_index_at_589_nm": 1.74, "refractive_index_at_589_nm_by_polarisation": {"at 21° from c": 1.65, "at 30° from a": 1.78, "at 35° from b": 1.8}, "birefringence_at_long_wavelengths": 0.133, "birefringence_at_589_nm": 0.149, "abbe_number": 29, "onset_of_direct_absorption_at_1_per_μm_eV": 4.88, "onset_above_band_gap_eV": 0.01, "onset_of_direct_absorption_at_10_per_μm_eV": 5.09, "direct_absorption_at_589_nm_per_μm": 0, "efficiency_of_an_ideal_solar_cell_0.5_μm_thick_by_direct_absorption_percent": 0.0}, "ground_state": {"method": "r²SCAN+rVV10", "program": "dft", "energy_above_hull_meV_per_atom": 132, "magnetic_order": "none"}, "notes_on_the_results": {"notes": ["Every transition is moved up by 0.85 eV, which makes the least direct gap 4.88 eV, as in HSE06. That is also its band gap, to within 0.02 eV.", "The transition across r²SCAN+rVV10's least direct gap, at the zone-boundary point k = (−0.5, 0.5, 0.5), is weak: its Kane energy 2|p|²/m is 0.68 eV, as a mean over polarisations. That is summed over the 2 transitions within about 0.03 eV of the lowest. The first transition at that point whose mean Kane energy is 1 eV or more lies 0.37 eV higher.", "Some polarisation reaches 1 per μm at 4.88 eV, and at 5.03 eV all of them do, a spread of 0.15 eV. The first polarisation lies at 25° from a and the last at 25° from c, 87° apart.", "Up to 12 eV, the mean ε₂, smoothed by 0.1 eV, has peaks of 3.6 at 5.6 eV and 3.1 at 6.3 eV."]}, "run_times": {"this_property": ["HSE06 single point with band energies (80 atoms, 12 k-points, bands at 6 k-points): 54 s on 32 vCPUs (Intel Xeon).", "r²SCAN+rVV10 single point with independent-particle optics (80 atoms, 30 k-points, 286 bands, k·p interpolation between the k-points): 1.7 min on 16 vCPUs (Intel Xeon).", "r²SCAN+rVV10 single point with independent-particle optics (80 atoms, 30 k-points, 1 k-point for the optics, 117 empty bands): 65 s on 16 vCPUs (Intel Xeon).", "Together these used 74 vCPU-minutes."]}}